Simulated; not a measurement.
{"formula": "Pd8AsP2", "space_group": "Cm", "property": "orbital make-up of the electronic states", "method": {"name": "r²SCAN, with Löwdin's projections of the states", "program": "our DFT code", "known_error": "In our tests on 61 crystals, our DFT code and VASP agreed within 0.05 eV on a centre and 1 point on a share nine times in ten, but another choice of orbitals often changes a share by 10 to 60% of itself, and typically moves a centre by 0.1 eV, or by 0.3 for an early metal's d and 0.7 for a metal's p."}, "notes": ["Our DFT code projects the states on free atoms' orbitals, made orthogonal by Löwdin's method, and our own script averages over energy, so counts and shares are approximate.", "A shell's centre is the mean energy of the middle 80% of its filled states, over all its element's atoms, and its marks are the means around their 10% and 90% points. Its count includes its share of the bonds, so a formally empty shell has one too.", "Energies are from the Fermi level, and states are counted down to −12 eV, or −17 for As 4s, As 4p and P 3p. A shell may have gaps between its marks, so its centre is a mean and needn't be a level. Weight in a distant band can pull a mark far out, and the centre too.", "Densities of states are of both spins, and are converged to about 5%, except beside narrow peaks and in dips. Those at the Fermi level are averaged over about 0.1 eV, so beside a steep edge they take in its tail.", "The rest of the states lies in shells that aren't named, such as most elements' outer s, or in no orbital, as between the atoms. Most metals' empty p shells aren't projected on, so their neighbours' counts and shares take in part of that weight."], "structure": {"cell": {"a": 7.283, "b": 10.625, "c": 4.432, "beta": 105.58}, "sites": [["Pd", "2a", 0, 0, 0], ["Pd", "2a", 0.2537, 0, 0.6347], ["Pd", "4b", 0.1168, 0.2633, 0.814], ["Pd", "4b", 0.3203, 0.3688, 0.4112], ["Pd", "4b", 0.4189, 0.1332, 0.2136], ["As", "2a", 0.628, 0, 0.915], ["P", "4b", 0.122, 0.1784, 0.3216]], "relaxed_in": "r²SCAN", "starting_structure": "a calculated one from the Alexandria database"}, "values": {"filled_shells": {"Pd 4d": {"electrons_per_atom": 9.2, "centre_eV": -3.23, "lower_mark_eV": -5.5, "upper_mark_eV": -1.4}, "As 4s": {"electrons_per_atom": 1.7, "centre_eV": -11.64, "lower_mark_eV": -12.5, "upper_mark_eV": -3.7}, "As 4p": {"electrons_per_atom": 3.5, "centre_eV": -4.41, "lower_mark_eV": -6.4, "upper_mark_eV": -0.7}, "P 3p": {"electrons_per_atom": 3.4, "centre_eV": -5.59, "lower_mark_eV": -7.2, "upper_mark_eV": -1.2}}, "states_at_the_fermi_level_per_eV_per_atom": 0.38, "mean_states_per_eV_per_atom_in_ranges_from_the_fermi_level": {"−1.5 to 0 eV": 0.65, "−0.3 to 0 eV": 0.44, "0 to 0.3 eV": 0.35, "0 to 1.5 eV": 0.36}, "shares_at_the_fermi_level_percent": {"Pd 4d": 53, "P 3p": 16, "As 4p": 13, "As 4s": 2, "the rest": 15}, "states_at_the_fermi_level_per_eV_per_atom_of_its_element": {"Pd 4d": 0.28, "As 4s": 0.09, "As 4p": 0.56, "P 3p": 0.34}}, "ground_state": {"method": "r²SCAN", "program": "our DFT code", "energy_above_hull_meV_per_atom": 44, "magnetic_order": "none"}, "notes_on_the_results": {"notes": ["Within 1.5 eV of the Fermi level the density of states, per eV and atom and averaged over about 0.1 eV, is highest (1.25) at −1.30 eV. Within 1.5 eV of the Fermi level it is lowest (0.30) at +0.80 eV."]}, "run_times": {"this_property": ["Our DFT code, r²SCAN single point with density of states (11 atoms, 288 k-points, 1,815-point k-mesh for the density of states): 2.7 min on 16 vCPUs (Intel Xeon)."]}}